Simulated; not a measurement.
{"formula": "BaLa2O4", "space_group": "Pnma", "property": "point defect", "of": {"defect": "Ni on La's site", "site_is_one_of": [["La", "4c", 0.0733, 0.25, 0.8851], ["La", "4c", 0.0844, 0.25, 0.3886]]}, "method": {"name": "r²SCAN supercell at one k-point, searched from several starting structures in PBEsol, corrected for its size, and set against HSE06's band edges", "program": "VASP 6.6.1, with our DFT code for the band edges and the permittivity, and pydefect 0.10.1 for the correction", "known_error": "Twenty-nine levels of Ti to Cu, nearly all in tetrahedral semiconductors, were 0.2 eV from measured ones on average, but both in gaps of over 3.5 eV were 0.8 too high; formation energies were 0.5 eV off for Schottky and Frenkel pairs, nearly all in halides, and a like calculation of neutral oxygen vacancies was 0.8 eV off."}, "notes": ["Charges from +3 to −3 were calculated, in a supercell of 84 atoms whose images lie 10.7 Å apart. There, at one mean-value k-point, away from Γ, VASP relaxed 34 defect structures with PBEsol, and then, with r²SCAN, the best at each charge that the defect held. A relaxation stops, often at its first step in the second functional, once it is predicted to gain under 4 meV more in the first or 8 meV in the second, and that gain is counted. One that runs out of steps may have up to 50 meV left. The size correction (after Kumagai and Oba) uses a static permittivity of 24 to 32 by axis.", "The remaining notes are on the crystal's structure and ground state.", "The gap in r²SCAN is typically 20 to 30% too narrow, by our tests."], "caution": "Some of these results are doubtful; see the notes after them.", "structure": {"cell": {"a": 10.715, "b": 3.703, "c": 12.652}, "sites": [["Ba", "4c", 0.2508, 0.25, 0.1456], ["La", "4c", 0.0733, 0.25, 0.8851], ["La", "4c", 0.0844, 0.25, 0.3886], ["O", "4c", 0.0684, 0.25, 0.5778], ["O", "4c", 0.2852, 0.25, 0.8219], ["O", "4c", 0.3726, 0.25, 0.5164], ["O", "4c", 0.4915, 0.25, 0.2837]], "relaxed_in": "r²SCAN", "starting_structure": "a calculated one from the Materials Project"}, "values": {"stable_charges": null, "transition_levels": null, "formation_energy_with_fermi_level_at_valence_band_top_eV": null, "formation_energy_with_fermi_level_in_mid_gap_eV": null}, "ground_state": {"method": "r²SCAN", "program": "our DFT code", "energy_above_hull_meV_per_atom": 0, "magnetic_order": "none"}, "notes_on_the_results": {"notes": ["The band edges are HSE06's, by our DFT code, 4.5 eV apart. Aligned by the mean electrostatic potential, HSE06's valence-band top lies 0.72 eV below r²SCAN's, and its conduction-band bottom 0.25 eV above r²SCAN's, whose gap is 3.58 eV with the supercell's settings. Unless it is said below, a deep level stays put while those edges move, so its depth changes by that edge's shift.", "The defect's levels aren't settled, since at a charge of +2, +1, −2 and −3 a run didn't finish or didn't settle.", "The study goes on without counting those runs of the defect, so none of the numbers below is settled. As the Fermi level rises through the gap, the defect's charge goes from +3 to +1, then 0, then −1, then −2, then −3. (+3/+1) lies 0.77 eV above the valence-band top and 3.78 eV below the conduction-band bottom. It takes more than one electron at once, but there the charge +2 lies 0.06 eV higher, so near that a negative U isn't shown. (+1/0) lies 1.17 eV above the valence-band top and 3.38 eV below the conduction-band bottom. (0/−1) lies 1.49 eV above the valence-band top and 3.05 eV below the conduction-band bottom. (−1/−2) lies 3.76 eV above the valence-band top and 0.78 eV below the conduction-band bottom. (−2/−3) lies 4.25 eV above the valence-band top and 0.30 eV below the conduction-band bottom.", "At a charge of −1, with two unpaired electrons and 84% of the atoms' spin on one Ni, it has 3 O at 1.92 to 1.98 Å, where La had 6 O at 2.36 to 2.55 Å (of which 3 O are now 2.91 to 3.24 Å away), and lies 0.6 Å off the site. At a charge of −2, with one unpaired electron and 88% of the atoms' spin on one Ni, it has 3 O at 1.91 to 2.11 Å, where La had 6 O at 2.36 to 2.55 Å (of which 3 O are now 3.35 to 3.75 Å away), and lies 1.1 Å off the site, and one Ba atom has moved 2.0 Å towards the defect's site. At a charge of 0, with three unpaired electrons and 64% of the atoms' spin on one Ni, it has 3 O at 1.77 to 1.85 Å, where La had 6 O at 2.36 to 2.55 Å (of which 3 O are now 3.21 to 3.42 Å away), and lies 0.9 Å off the site. At a charge of +1, it has 6 O at 2.01 to 2.07 Å, where La had 6 O at 2.36 to 2.55 Å. At a charge of −3, it has 2 O at 1.87 to 1.92 Å, where La had 6 O at 2.36 to 2.55 Å (of which 4 O are now 3.03 to 3.99 Å away), and lies 1.4 Å off the site.", "Formation energy, not settled: 1.88 eV with the Fermi level in mid-gap (−0.04 eV at the valence-band top and −1.47 eV at the conduction-band bottom), under the conditions of growth that favour the defect most, with chemical potentials, counted from the elements at 0 K, of −1.14 eV for Ni and −6.92 eV for La, in equilibrium with solid BaNiO₂ from the Materials Project, solid BaNiO₃ from the Materials Project and solid Ba₂La₄Ni₃O₁₂ from our own calculations. Where the energy is below zero, the defect would form until it had moved the Fermi level.", "At a charge of 0 the defect can capture an electron from the conduction-band bottom, which frees 3.05 eV. Its luminescence isn't settled, since its levels aren't, so these numbers are only for information. The atoms then move, by 3.4 amu^½ Å in mass-weighted distance, and give 0.99 eV to phonons, so the emission peaks at 2.06 eV. Of that relaxation, 0.33 eV is the correction for the cell's size, mostly for the ions' polarisation beyond it. The motion and its forces are only those within the cell. By the forces that set off that motion, the phonons' mean energy is 64 meV, and so the Huang–Rhys factor is 16. That makes the band 0.59 eV wide at half its height in the cold, and 0.65 eV at 300 K. The two states' parabolas cross 1.1 eV up, which is the classical barrier to capture without light. Any error in HSE06's gap passes into these energies.", "At a charge of +2, +1, −1, −2 and −3 at least one starting structure didn't settle, or rearranged the whole cell, and is left out. It didn't settle on every site, so a lower one may have been missed. Where Ni has a partly filled d or f shell, its levels are less sure, since r²SCAN misplaces such a shell. Much of the conduction-band bottom lies on La, whose 4f levels r²SCAN misplaces, so the defect's levels are less sure than usual. That near the conduction-band bottom, and at so high a charge, (−2/−3) may not lie in the gap at all, given the error of the correction for the cell's size.", "No charge more positive than +3 was calculated, though it may reach one, so a level may be missing, and the formation energy too high. Places off the site weren't searched at a charge of −1, and so small an ion may lie lower at one. Only the nearest neighbours are listed, so longer bonds may be left out.", "The remaining notes are on the crystal's structure and ground state.", "Learned potentials relaxed some other structures of this formula and put them higher, and DFT didn't calculate them, so one may still be lower."]}, "run_times": {"this_property": ["Our DFT code, r²SCAN single point (28 atoms, 20 k-points): 31 s on 4 vCPUs (AMD EPYC).", "Our DFT code, HSE06 single point with band energies (28 atoms, 12 k-points, bands at 2 k-points): 4.3 min on 16 vCPUs (AMD EPYC).", "Our DFT code, r²SCAN single point with band energies (28 atoms, 48 k-points, bands at 4 k-points): 13 s on 16 vCPUs (AMD EPYC).", "Our DFT code, r²SCAN DFPT Γ-point phonons, permittivity and Born charges with their ground state (28 atoms, 20 k-points, further k-points of its own for the field's response): 88 s on 16 vCPUs (AMD EPYC).", "pydefect, finite-size charge corrections, 38 runs: 2 to 7 s each on 4 vCPUs, summing to 1.9 min.", "Its runs, timed or not, include those on the perfect crystal, and any on an element, but not those behind its hull of competing phases."]}}